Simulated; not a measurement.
{"formula": "Fe3Pd12Au", "space_group": "P4/mmm", "property": "relaxed structure and formation energy", "method": {"name": "r²SCAN", "program": "dft", "known_error": "On magnetic metals in our tests, it missed measured formation enthalpies by 0.08 eV per atom and volumes by 2% on average. Its competing phases and elements may have used any of our builds. Put on one zero, their energies agreed within 0.13 meV per atom in nine of ten, but about one magnetic run in fifty ended in another state."}, "notes": ["A learned potential took the relaxation's first steps, and DFT finished it. No distortion of lower symmetry was looked for, except any that an order of spins or orbitals brings, so the crystal may be unstable against one.", "The values with spin–orbit coupling rest on a further run, with no atom moved and the spins started along c. All the others leave it out.", "The hull is built from a list of measured and predicted phases of these elements, in the same method. Most of those were relaxed by a learned potential and then loosely by DFT, which in a few left the potential's cell as it was.", "In our tests the cohesive energies of 22 transition metals missed by 0.4 eV per atom on average, and a compound carries its elements' errors in proportion.", "The states at the Fermi level are averaged over about 0.1 eV.", "A label such as Fe1 counts that element's sites, in the structure's order.", "The formation energy is relative to ferromagnetic bcc Fe, fcc Pd (ferromagnetic in r²SCAN, unlike the real metal; the moments lower that metal by about 10 meV per Pd atom) and fcc Au.", "Our list of phases has no other structure of this formula, so none was compared.", "r²SCAN puts the magnetic metals Cr, Fe and Co too low in energy beside many of their compounds, so one that has been made can seem unstable, most of all where that element is among its competing phases. In our tests, the formation energies of CoSb, Co₂P, Zr₂Co, HfCo₂, FeGe, FeSi and Cr₃Si lay about 0.1 to 0.2 eV per atom above measured ones, but those of Pt's alloys with Cr or Fe (CrPt₃, FePt, FePt₃ and Fe₃Pt) lay about as far below.", "r²SCAN can give a metal moments that are too large, or that the real one lacks, and can choose the wrong order."], "values": {"formation_energy_eV_per_atom": -0.142, "energy_above_hull_meV_per_atom": 7, "cohesive_energy_eV_per_atom": 4.31, "band_gap_eV": 0.0, "states_at_fermi_level_per_eV_per_atom": 0.65, "unenhanced_sommerfeld_coefficient_mJ_per_K2_per_mol_of_atoms": 1.53, "density_g_per_cm3": 11.61, "volume_Å3_per_atom": 14.68, "magnetic_order": "ferromagnetic", "kind_of_order_is_decided_in_this_method": true, "net_moment_μB_per_formula_unit": 14.09, "formation_energy_with_spin_orbit_eV_per_atom": -0.141, "band_gap_with_spin_orbit_eV": 0.0, "states_at_fermi_level_with_spin_orbit_per_eV_per_atom": 0.64, "dimensions_of_bonding": 3, "is_polar": false, "nearest_neighbours_Å": {"Fe–Pd": 2.67, "Pd–Pd": 2.71, "Pd–Au": 2.75}, "neighbours": {"Fe1 and Fe2": "12 Pd at 2.67 to 2.76 Å [cuboctahedron]", "Pd1, Pd3 and Pd4": "8 Pd at 2.71 to 2.75 Å and 4 Fe at 2.72 to 2.76 Å [cuboctahedron]", "Pd2": "4 Au at 2.75 Å and 8 Pd at 2.84 Å [cuboctahedron]", "Pd5": "2 Fe at 2.67 Å, 8 Pd (2 at 2.71, 4 at 2.75 and 2 at 2.84 Å) and 2 Au at 2.84 Å [cuboctahedron]", "Au": "12 Pd (4 at 2.75 and 8 at 2.84 Å) [cuboctahedron]"}, "shortest_distances_of_other_pairs_Å": {"Fe–Fe": 3.87, "Au–Au": 3.89, "Fe–Au": 3.9}, "lowest_mixture_of_other_formulas": [{"formula": "Fe2Pd7", "space_group": "Fmmm", "share_of_atoms": 0.75, "formation_energy_eV_per_atom": -0.157, "structure_is_by_analogy": true}, {"formula": "PdAu", "space_group": "I4_1/amd", "share_of_atoms": 0.125, "formation_energy_eV_per_atom": -0.111, "structure_is_from": "our own calculations"}, {"formula": "FePd5", "space_group": "Cmmm", "share_of_atoms": 0.125, "formation_energy_eV_per_atom": -0.135, "structure_is_from": "Alexandria"}], "energy_above_that_mixture_meV_per_atom": 7}, "structure": {"cell": {"a": 3.886, "c": 15.552}, "sites": [["Fe", "1a", 0, 0, 0], ["Fe", "2g", 0, 0, 0.2491], ["Pd", "1c", 0.5, 0.5, 0], ["Pd", "1d", 0.5, 0.5, 0.5], ["Pd", "2h", 0.5, 0.5, 0.245], ["Pd", "4i", 0, 0.5, 0.1227], ["Pd", "4i", 0, 0.5, 0.3665], ["Au", "1b", 0, 0, 0.5]], "relaxed_in": "r²SCAN", "before_relaxation": {"source": "a calculated one from the Alexandria database", "space_group": "P4/mmm", "cell": {"a": 3.928, "c": 15.616}, "sites": [["Fe", "1a", 0, 0, 0], ["Fe", "2g", 0, 0, 0.2491], ["Pd", "1c", 0.5, 0.5, 0], ["Pd", "1d", 0.5, 0.5, 0.5], ["Pd", "2h", 0.5, 0.5, 0.2447], ["Pd", "4i", 0, 0.5, 0.1224], ["Pd", "4i", 0, 0.5, 0.3665], ["Au", "1b", 0, 0, 0.5]]}}, "run_times": {"relaxation_and_ground_state": ["The learned potential PET-OMat, first guess at the structure, which DFT may not use (16 atoms): 12 s on 4 vCPUs (AMD EPYC).", "r²SCAN single point, 4 runs (16 atoms): from 25 s (32 k-points, spin-polarised) to 34 s (196 k-points, spin-polarised, light settings) on 4 vCPUs (Intel Xeon), summing to 2.1 min.", "r²SCAN single point, 19 runs (spin-polarised): from 7 s (16 atoms, 243 k-points, light settings) to 4.7 min (32 atoms, 576 k-points) on 16 vCPUs, summing to 17 min.", "r²SCAN relaxation, 3 runs (spin-polarised): from 14 s (16 atoms, 196 k-points, 5 steps) to 95 s (32 atoms, 576 k-points, 4 steps) on 16 vCPUs, summing to 2.7 min.", "r²SCAN single point with band energies (16 atoms, 1,152 k-points, bands at 111 k-points, spin-polarised): 3.4 min on 16 vCPUs (Intel Xeon).", "r²SCAN single point with density of states (16 atoms, 98 k-points, 784-point k-mesh for the density of states, spin-polarised): 31 s on 16 vCPUs (Intel Xeon).", "r²SCAN+SOC single point with density of states (16 atoms, 98 k-points, 784-point k-mesh for the density of states): 48 s on 16 vCPUs (AMD EPYC).", "Together these used 6.7 vCPU-hours."]}}